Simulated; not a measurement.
{"formula": "CaLa5Sn3", "space_group": "P6_3/mcm", "property": "Mössbauer parameters", "of": {"nucleus": "119Sn"}, "method": {"name": "r²SCAN", "program": "dft", "known_error": "In our tests its isomer shifts missed 27 measured ones by 0.12 mm/s on average, and its splittings were typically a quarter off, and too large for tin(II)."}, "notes": ["The parameters are for atoms at rest. Velocities are for the γ ray of 23.87 keV. The splitting has the sign of eQVzz, for the excited level's tabulated quadrupole moment Q of −132 mb (Stone, IAEA, INDC(NDS)-0833, 2021).", "The hyperfine field rests on the calculated magnetic order, leaves out its orbital and dipolar parts, and isn't given as a value. At Sb in Pd₂MnSb it was 15% too large (Phys. Rev. C 13, OSTI 7362589).", "The isomer shift is against CaSnO₃ or SnO₂, from the density at the nucleus by a straight line that is fitted to the measured shifts of 27 sites. How well it ranks similar crystals hasn't been tested.", "Spin–orbit coupling is left out, which can move the gradients at and beside Sn. In our tests it moved some heavy elements' by next to nothing, and Bi's in Bi₂Se₃ by over half.", "The gradients are those of the magnetic state, whose order, uneven filling of the orbitals or slight distortion can give a site a gradient or an asymmetry that the structure's symmetry forbids.", "The remaining notes are on the crystal's structure and ground state.", "r²SCAN can give a metal moments that are too large, or that the real one lacks, and can choose the wrong order."], "values": {"sites": {"Sn": {"isomer_shift_mm_per_s": 1.85, "quadrupole_splitting_mm_per_s": 0.37, "Vzz_1e21_V_per_m2": -4.48, "asymmetry": 0.12, "Vzz_axis": "at right angles to c", "contact_hyperfine_field_T": null}}}, "structure": {"cell": {"a": 9.821, "c": 6.953}, "sites": [["Ca", "2b", 0, 0, 0], ["La", "4d", "1/3", "2/3", 0], ["La", "6g", 0.3331, 0, 0.25], ["Sn", "6g", 0.6679, 0, 0.25]], "relaxed_in": "r²SCAN", "starting_structure": "a calculated one from the Alexandria database"}, "ground_state": {"method": "r²SCAN", "program": "dft", "energy_above_hull_meV_per_atom": 16, "magnetic_order": "ferromagnetic"}, "notes_on_the_results": {"notes": ["At Sn the calculation gives a contact hyperfine field of −4.0 T, counted as positive along the crystal's net spin moment.", "By Löwdin's projections, Sn's valence shell holds 1.38 s and 3.12 p electrons, of which the p orbital along the axis of Vzz holds 1.04 electrons, and the two across it 1.04 each on average. These counts move charge from anions to cations, so they compare only between sites with like neighbours, and to about 0.03 electron. In our tests an imbalance of under 0.2 electron followed the gradient poorly. In a few test crystals an s electron was worth about +3.6 mm/s of shift, and a p electron −0.4."]}, "run_times": {"this_property": ["r²SCAN single point with electric field gradients, 2 runs (18 atoms, spin-polarised): 43 s (175 k-points) and 1.7 min (441 k-points) on 16 vCPUs (AMD EPYC).", "r²SCAN single point (18 atoms, 252 k-points, spin-polarised): 94 s on 16 vCPUs (AMD EPYC).", "Together these used 64 vCPU-minutes."]}}